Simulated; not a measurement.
{"formula": "LaO(NO3)", "space_group": "Pmmn", "property": "relaxed structure and formation energy", "method": {"name": "r²SCAN", "program": "dft", "known_error": "On oxides and halides in our tests, it missed measured formation enthalpies by 0.07 eV per atom and volumes by 1% on average. Its competing phases and elements may have used one too. Put on one zero, their energies agreed within 0.13 meV per atom in nine of ten, but about one magnetic run in fifty ended in another state."}, "notes": ["A learned potential took the relaxation's first steps, and DFT finished it. No distortion of lower symmetry was looked for, except any that an order of spins or orbitals brings, so the crystal may be unstable against one.", "The hull is built from a list of measured and predicted phases of these elements, in the same method. Most of those were relaxed by a learned potential and then loosely by DFT, which in a few left the potential's cell as it was.", "A label such as O1 counts that element's sites, in the structure's order.", "The formation energy is relative to double hcp La, N₂ molecules and O₂ molecules.", "The relaxed crystal is itself among the listed phases, one from the Materials Project.", "The gap in r²SCAN is typically 20 to 30% too narrow, by our tests."], "structure": {"origin_choice": 2, "cell": {"a": 4.025, "b": 4.77, "c": 8.069}, "sites": [["La", "2a", 0.25, 0.25, 0.1307], ["N", "2a", 0.25, 0.25, 0.6308], ["O", "2a", 0.25, 0.25, 0.4794], ["O", "2b", 0.25, 0.75, 0.0272], ["O", "4e", 0.25, 0.024, 0.7115]], "relaxed_in": "r²SCAN", "before_relaxation": {"source": "a calculated one from the Materials Project", "space_group": "Pmmn", "origin_choice": 2, "cell": {"a": 4.025, "b": 4.771, "c": 8.027}, "sites": [["La", "2a", 0.25, 0.25, 0.1303], ["N", "2a", 0.25, 0.25, 0.631], ["O", "2a", 0.25, 0.25, 0.4776], ["O", "2b", 0.25, 0.75, 0.028], ["O", "4e", 0.25, 0.0229, 0.7125]]}}, "values": {"formation_energy_eV_per_atom": -1.793, "energy_above_hull_meV_per_atom": 40, "cohesive_energy_eV_per_atom": 5.14, "band_gap_eV": 3.0, "gap_is_direct": false, "least_direct_gap_eV": 3.05, "density_g_per_cm3": 4.65, "volume_Å3_per_atom": 12.91, "magnetic_order": "none", "dimensions_of_bonding": 3, "is_polar": false, "nearest_neighbours_Å": {"N–O": 1.22, "La–O": 2.38}, "neighbours": {"La": "9 O at 2.38 to 2.81 Å [2 more O at 3.55 Å]", "N": "3 O (1 at 1.22 and 2 at 1.26 Å)", "O1": "1 N at 1.22 Å and 1 La at 2.81 Å", "O2": "4 La (2 at 2.38 and 2 at 2.53 Å)", "O3": "1 N at 1.26 Å and 2 La at 2.72 Å"}, "shortest_distances_of_other_pairs_Å": {"La–La": 3.77}, "lowest_mixture_of_other_formulas": [{"formula": "La(NO3)3", "space_group": "P2_1/c", "share_of_atoms": 0.722, "formation_energy_eV_per_atom": -1.042, "structure_is_by_analogy": true}, {"formula": "La2O3", "space_group": "P-3m1", "share_of_atoms": 0.278, "formation_energy_eV_per_atom": -3.683, "structure_is_from": "the Materials Project"}], "energy_above_that_mixture_meV_per_atom": -18}, "notes_on_the_results": {"notes": ["Through its 9 O, La shares faces with 2 La, edges with 4 La, and corners with 2 La and 5 N. Through its 3 O, N shares corners with 5 La.", "The crystal lies 40 meV per atom above another structure of this formula, one built by analogy with a form of YNO₄, in space group Pcca. That structure has a formation energy of −1.833 eV per atom and 13.0 Å³ per atom, and is listed with 24 atoms in its primitive cell. On its own mesh of k-points, that structure's gap is 3.5 eV in r²SCAN.", "No moments survive from a start with parallel spins.", "The band gap is indirect, from the zone-boundary point k = (0, 0, 0.5) to Γ. The least direct gap lies at the zone-boundary point k = (0, 0, 0.5). Here k is in the reciprocal axes of the conventional cell."]}, "run_times": {"relaxation_and_ground_state": ["The learned potential PET-MAD, first guess at the structure, which DFT may not use (12 atoms): 17 s on 4 vCPUs (AMD EPYC).", "r²SCAN single point, 2 runs (12 atoms): 6 s (252 k-points) and 7 s (72 k-points, spin-polarised) on 4 vCPUs.", "r²SCAN relaxation (12 atoms, 72 k-points, 8 steps): 10 s on 4 vCPUs (Intel Xeon 6975P-C).", "r²SCAN single point with band energies, 2 runs (12 atoms, 72 k-points): 7 s (bands at 9 k-points) and 13 s (bands at 88 k-points) on 4 vCPUs (AMD EPYC).", "Together these used 4.0 vCPU-minutes."]}}